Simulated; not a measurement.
{"formula": "LiSr3TaO6", "space_group": "R-3c", "property": "lattice thermal conductivity", "of": {"temperature_K": 600}, "method": {"name": "the phonons' Boltzmann equation with three-phonon, four-phonon and isotope scattering, and wave-like tunnelling between branches, on forces from r²SCAN", "program": "The DFT code, phono3py 4.13 and FourPhonon 1.3, with our own scripts for the force constants", "known_error": "In our tests near 300 K, some in PBEsol, crystals that were too anharmonic for this method or had imaginary modes came out at 0.3 to 4 times the measured value."}, "notes": ["The crystal is taken as perfectly ordered, and any mixing of its elements on one kind of site, as in a solid solution, would usually lower the conductivity, and greatly if their masses differ widely.", "Wavevectors q are in the reciprocal axes of the conventional cell.", "The values leave out spin–orbit coupling.", "The remaining notes are on the crystal's structure and ground state.", "In a wide-gap oxide of Ti, V, Nb, Ta, Mo or W, the gap in r²SCAN is typically 0 to 15% below the measured edge of absorption, by our tests."], "caution": "Some of these results are doubtful; see the notes after them.", "structure": {"cell": {"a": 9.81, "c": 11.176}, "sites": [["Li", "6a", 0, 0, 0.25], ["Sr", "18e", 0.3521, 0, 0.25], ["Ta", "6b", 0, 0, 0], ["O", "36f", 0.0246, 0.1761, 0.3957]], "relaxed_in": "r²SCAN", "starting_structure": "a calculated one from the Materials Project"}, "values": {"conductivity_W_per_m_K": null}, "ground_state": {"method": "r²SCAN", "program": "dft", "energy_above_hull_meV_per_atom": 0, "magnetic_order": "none"}, "notes_on_the_results": {"notes": ["The conductivity isn't settled, since at 600 K the calculated widths of its phonons are on average 52.1% of their frequencies, counting none as over 100%, and we trust this perturbation theory only up to 8%. Without four-phonon scattering, whose calculated rates are unsure once they are so high, the mean width would be 15.5%. The fitted force constants give no imaginary phonon.", "The solution itself came to 0.84 W/(m K), as a mean over directions. That and the figures below may be far off, and count as no values. In our tests, crystals that were too anharmonic mostly came out at 0.4 to 0.9 times their measured conductivities, but CuI at 4 times. The force constants were fitted to the forces in 64 randomly displaced supercells, with Born charges found by perturbation theory with r²SCAN.", "By direction, the solution came to 0.74 W/(m K) in the plane of a and b, and 1.03 along c.", "The heat capacity is 2.79 MJ/(m³ K). In displacements as large as classical thermal motion's, the cubic forces are 23% of the harmonic ones. The strongest bonds set that figure, which says little of a loosely held atom. Over all the modes, most of which carry little heat, the phonons' widths are on average 52.1% of their frequencies, and would be 15.5% without four-phonon scattering. Four-phonon collisions make 54% of the scattering of those that carry the heat.", "Half of the heat is carried by phonons below 64 cm⁻¹, and nine tenths below 566, in a spectrum that reaches 753 and whose widest gap runs from 674 to 745. Half is carried by free paths of over 0.50 nm, in modes that hold 1.2% of the heat capacity. Half is carried by phonons that are faster than 2.5 km/s, and half by those that live longer than 0.20 ps. These medians follow whichever modes still carry the heat, so more scattering can raise them.", "By frequency, in steps of 100 cm⁻¹ from zero, the shares of the heat are 52, 8, 9, 8, 2, 16 and 5%. By branch, counted from the lowest at each wavevector, the first 6 carry 16, 24, 10, 0, 0 and 0%, and the other 60 together 49%.", "These are the 8 modes with the largest shares of the heat on this mesh of 375 wavevectors, each with its number of equivalent wavevectors, its frequency, speed and lifetime, and their joint share: branch 2 at q = (1/5, 0, 0), ×6, 24 cm⁻¹, 3.0 km/s, 2.5 ps, 5.5%; branch 2 at q = (1/5, 0, 1/5), ×6, 33 cm⁻¹, 3.3 km/s, 2.5 ps, 5.1%; branch 3 at q = (0, 1/5, 1/5), ×6, 52 cm⁻¹, 5.0 km/s, 0.65 ps, 3.1%; branch 3 at q = (1/5, 0, 0), ×6, 44 cm⁻¹, 5.4 km/s, 0.45 ps, 3.1%; branch 1 at q = (1/5, 0, 1/5), ×6, 30 cm⁻¹, 3.0 km/s, 1.7 ps, 2.9%; branch 2 at q = (0, 0, 1/5), ×2, 16 cm⁻¹, 2.8 km/s, 6.0 ps, 2.8%; branch 1 at q = (0, 0, 1/5), ×2, 16 cm⁻¹, 2.8 km/s, 6.0 ps, 2.8%; branch 1 at q = (1/5, 0, 0), ×6, 21 cm⁻¹, 2.5 km/s, 1.7 ps, 2.5%. The modes nearest Γ also stand for the longer waves that the mesh misses, so their shares, and those of the lowest frequencies, depend on the mesh. The four-phonon rates are sampled at random, so the lifetime and share of a mode that is scattered mostly that way can be far off.", "It would be 47% higher without four-phonon scattering, the same with one isotope of each element, and the same by relaxation times, which treat every collision as resisting the flow. Tunnelling between modes gives 79% of it, or 0.66 W/(m K), which is left out of the shares of the heat above. Our own correction for the longest sound waves, which phono3py's mesh samples poorly, gives 3% of the conductivity. In grains of 100 nm, whose walls scatter every phonon, it is 0.83 W/(m K), or 99% as much. That includes 0.66 W/(m K) of tunnelling, which was calculated again with the walls' scattering added to the modes' widths. Of the heat in those grains, tunnelling aside, half is carried below 95 cm⁻¹ and nine tenths below 569, and the lowest three branches carry 49%. With tunnelling, the conductivity within such a grain is 0.74 W/(m K) along a, 0.74 along b and 1.02 along c. Tunnelling isn't calculated again for the mean values without four-phonon scattering and with one isotope of each element, but is held at 0.66 W/(m K).", "By the fitted force constants, the lowest optical mode at Γ is 79 cm⁻¹, with 54% of its kinetic energy on Sr and 33% on Ta; and the lowest mode of the waves that double the cell, at q = (0, 1/2, 1), is 44 cm⁻¹, with 56% of its kinetic energy on O and 39% on Sr. A mode can be low because its atoms are heavy, so these shares needn't show which atom is held most loosely.", "At 600 K its phonons are strongly damped. Heat then also shifts their frequencies, which is left out, and can change the value by a third or more.", "A separate calculation of its harmonic spectrum, by frozen waves, found no imaginary mode at its own wavevectors."]}, "run_times": {"this_property": ["Drawing of randomly displaced supercells: 2 s on 4 vCPUs (AMD EPYC).", "r²SCAN single point, 56 runs: from 8 s (88 atoms, 4 k-points) to 77 s (110 atoms, 2×2×2 k-mesh) on 16 vCPUs, summing to 15 min.", "r²SCAN single point, 12 runs (66 atoms, 4 k-points): 19 to 27 s each on 4 vCPUs (AMD EPYC), summing to 4.4 min.", "r²SCAN DFPT permittivity and Born charges with their ground state (22 atoms, 32 k-points, further k-points of its own for the field's response): 22 s on 16 vCPUs (AMD EPYC).", "phono3py and FourPhonon, phonon Boltzmann transport with three-phonon scattering and randomly sampled four-phonon processes, after a fit of force constants to given forces (22 atoms, 375 three-phonon q-points): 5.5 min on 16 vCPUs (AMD EPYC).", "Together these used 6.0 vCPU-hours."]}}